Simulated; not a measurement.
{"formula": "Ba3Zn2Sn2", "space_group": "C2/m", "property": "Mössbauer parameters", "of": {"nucleus": "119Sn"}, "method": {"name": "r²SCAN", "program": "dft", "known_error": "In our tests its isomer shifts missed 27 measured ones by 0.12 mm/s on average, and its splittings were typically a quarter off, and too large for tin(II)."}, "notes": ["The parameters are for atoms at rest. Velocities are for the γ ray of 23.87 keV. The splitting has the sign of eQVzz, for the excited level's tabulated quadrupole moment Q of −132 mb (Stone, IAEA, INDC(NDS)-0833, 2021).", "The isomer shift is against CaSnO₃ or SnO₂, from the density at the nucleus by a straight line that is fitted to the measured shifts of 27 sites. How well it ranks similar crystals hasn't been tested.", "Spin–orbit coupling is left out, which can move the gradients at and beside Sn. In our tests it moved some heavy elements' by next to nothing, and Bi's in Bi₂Se₃ by over half."], "structure": {"cell": {"a": 12.63, "b": 5.093, "c": 8.254, "beta": 112.2}, "sites": [["Ba", "2a", 0, 0, 0], ["Ba", "4i", 0.1758, 0, 0.6372], ["Zn", "4i", 0.3007, 0, 0.0694], ["Sn", "4i", 0.4786, 0, 0.6679]], "relaxed_in": "r²SCAN", "starting_structure": "a calculated one from the Alexandria database"}, "values": {"sites": {"Sn": {"isomer_shift_mm_per_s": 2.02, "quadrupole_splitting_mm_per_s": -1.62, "Vzz_1e21_V_per_m2": 18.7, "asymmetry": 0.53, "Vzz_axis": "along c (towards a neighbouring Sn)"}}}, "ground_state": {"method": "r²SCAN", "program": "dft", "energy_above_hull_meV_per_atom": 90, "magnetic_order": "none"}, "notes_on_the_results": {"notes": ["By Löwdin's projections, Sn's valence shell holds 1.45 s and 3.18 p electrons, of which the p orbital along the axis of Vzz holds 0.86 electrons, and the two across it 1.16 each on average. These counts move charge from anions to cations, so they compare only between sites with like neighbours, and to about 0.03 electron. In our tests such counts followed large changes of a gradient, but not always those of about 10%. In a few test crystals an s electron was worth about +3.6 mm/s of shift, and a p electron −0.4."]}, "run_times": {"this_property": ["r²SCAN single point with electric field gradients, 2 runs (7 atoms): 16 s (800 k-points) and 26 s (1,728 k-points) on 16 vCPUs (AMD EPYC).", "r²SCAN single point (7 atoms, 400 k-points): 10 s on 16 vCPUs (AMD EPYC).", "Together these used 14 vCPU-minutes."]}}